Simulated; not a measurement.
{"formula": "Mg2Pd5Te", "space_group": "Pbam", "property": "plasma frequency and Fermi velocity", "method": {"name": "r²SCAN", "program": "The DFT code and BoltzTraP2 26.3.1", "known_error": "In our tests on 28 metals, its plasma frequencies missed the measured ones by 13% in the median and were mostly too high, most of all in the magnets Fe and FeSn, at 1.7 and 2.6 times the measured."}, "notes": ["BoltzTraP2 interpolated the bands from 6579 irreducible k-points. The sums over the Fermi surface are at 300 K, without spin–orbit coupling. The plasma frequency is Drude's, unscreened. All electrons are taken to have one mean free path λ, which isn't calculated. Correlations that make electrons heavier are left out."], "values": {"plasma_frequency_eV": 3.84, "rms_fermi_velocity_1e5_m_per_s": 4.55, "resistivity_times_mean_free_path_1e-16_ohm_m2": 16.4, "lowest_plasma_frequency_eV": 3.73, "highest_plasma_frequency_eV": 3.91, "resistivity_times_mean_free_path_along_best_axis_1e-16_ohm_m2": 15.5, "resistivity_times_mean_free_path_along_worst_axis_1e-16_ohm_m2": 17.6}, "structure": {"cell": {"a": 5.631, "b": 11.002, "c": 4.186}, "sites": [["Mg", "4g", 0.1789, 0.1435, 0], ["Pd", "2b", 0, 0, 0.5], ["Pd", "4g", 0.208, 0.386, 0], ["Pd", "4h", 0.0625, 0.746, 0.5], ["Te", "2d", 0, 0.5, 0.5]], "relaxed_in": "r²SCAN", "starting_structure": "a calculated one from the Alexandria database"}, "ground_state": {"method": "r²SCAN", "program": "dft", "energy_above_hull_meV_per_atom": 16, "magnetic_order": "none"}, "notes_on_the_results": {"notes": ["The plasma frequency is 3.91 eV along a, 3.88 along c and 3.73 along b, with a root mean square of 3.84. On their own k-mesh, these sums have 0.44 states per eV and atom at the Fermi level.", "The resistivity times λ is 15.5 × 10⁻¹⁶ Ω m² along c, 16.1 along a and 17.6 along b, with a harmonic mean of 16.4."]}, "run_times": {"this_property": ["r²SCAN single point with band energies, 23 runs (16 atoms, 180 k-points): from 10 s (bands at 64 k-points) to 50 s (bands at 320 k-points) on 16 vCPUs (AMD EPYC), summing to 14 min.", "BoltzTraP2, band interpolation and Boltzmann transport, 5 runs (16 atoms): from 4 s (7 bands, 147 irreducible k-points) to 44 s (7 bands, 2,424 irreducible k-points) on 4 vCPUs (AMD EPYC), summing to 65 s.", "BoltzTraP2, band interpolation and Boltzmann transport (16 atoms, 7 bands, 6,579 irreducible k-points): 2.7 min on 32 vCPUs (AMD EPYC).", "Together these used 5.2 vCPU-hours."]}}